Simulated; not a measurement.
{"formula": "Ca2LaIn", "space_group": "P4/mmm", "property": "relaxed structure and formation energy", "method": {"name": "r²SCAN", "program": "dft", "known_error": "On alloys and other crystals with few anions or none in our tests, it missed measured formation enthalpies by 0.05 eV per atom and volumes by 1.5% on average. Its competing phases and elements may have used any of our builds. Put on one zero, their energies agreed within 0.13 meV per atom in nine of ten, but about one magnetic run in fifty ended in another state."}, "notes": ["A learned potential took the relaxation's first steps, and DFT finished it. No distortion of lower symmetry was looked for, except any that an order of spins or orbitals brings, so the crystal may be unstable against one.", "The hull is built from a list of measured and predicted phases of these elements, in the same method. Most of those were relaxed by a learned potential and then loosely by DFT, which in a few left the potential's cell as it was.", "The states at the Fermi level are averaged over about 0.1 eV.", "The formation energy is relative to fcc Ca, double hcp La and tetragonal In.", "Our list of phases has no other structure of this formula, so none was compared."], "structure": {"cell": {"a": 4.999, "c": 5.32}, "sites": [["Ca", "2e", 0, 0.5, 0.5], ["La", "1a", 0, 0, 0], ["In", "1c", 0.5, 0.5, 0]], "relaxed_in": "r²SCAN", "before_relaxation": {"source": "a calculated one from the Alexandria database", "space_group": "P4/mmm", "cell": {"a": 4.995, "c": 5.351}, "sites": [["Ca", "2e", 0, 0.5, 0.5], ["La", "1a", 0, 0, 0], ["In", "1c", 0.5, 0.5, 0]]}}, "values": {"formation_energy_eV_per_atom": -0.326, "energy_above_hull_meV_per_atom": 100, "cohesive_energy_eV_per_atom": 2.95, "band_gap_eV": 0.0, "states_at_fermi_level_per_eV_per_atom": 0.41, "unenhanced_sommerfeld_coefficient_mJ_per_K2_per_mol_of_atoms": 0.96, "density_g_per_cm3": 4.17, "volume_Å3_per_atom": 33.24, "magnetic_order": "none", "dimensions_of_bonding": 3, "is_polar": false, "nearest_neighbours_Å": {"Ca–Ca": 3.53, "La–In": 3.53}, "neighbours": {"Ca": "4 Ca at 3.53 Å, 4 La at 3.65 Å and 4 In at 3.65 Å [cuboctahedron]", "La": "4 In at 3.53 Å and 8 Ca at 3.65 Å [cuboctahedron]", "In": "4 La at 3.53 Å and 8 Ca at 3.65 Å [cuboctahedron]"}, "lowest_mixture_of_other_formulas": [{"formula": "CaLaIn", "space_group": "P6_3/mmc", "share_of_atoms": 0.75, "formation_energy_eV_per_atom": -0.569, "structure_is_from": "OQMD"}, {"formula": "Ca", "share_of_atoms": 0.25}], "energy_above_that_mixture_meV_per_atom": 100}, "notes_on_the_results": {"notes": ["No lower state came from starting with parallel or opposed spins."]}, "run_times": {"relaxation_and_ground_state": ["The learned potential PET-MAD, first guess at the structure, which DFT may not use (4 atoms): 10 s on 4 vCPUs (Intel Xeon).", "r²SCAN single point, 9 runs: from 8 s (4 atoms, 250 k-points, light settings) to 24 s (8 atoms, 128 k-points, spin-polarised, light settings) on 4 vCPUs (Intel Xeon), summing to 2.3 min.", "r²SCAN relaxation (4 atoms, 288 k-points, 5 steps): 21 s on 4 vCPUs (Intel Xeon).", "r²SCAN relaxation (4 atoms, 1,568 k-points, 4 steps): 19 s on 16 vCPUs (Intel Xeon).", "r²SCAN single point with band energies (4 atoms, 320 k-points, bands at 174 k-points): 22 s on 4 vCPUs (Intel Xeon).", "Together these used 18 vCPU-minutes."]}}